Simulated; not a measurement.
{"property": "segregation of a dopant, solute or vacancy to a planar fault", "host": "Ru", "host_structure": "hcp", "fault": "I1 stacking fault on (0 0 0 1)", "guest": "Cd on a site of Ru", "series": ["Guests on sites of Ru at the I1 stacking fault on (0 0 0 1) in hcp Ru"], "definition": "A segregation energy is that of the cell with the guest at a site, less that with it at the reference, 10.7 Å from the fault's middle. A negative one means that the fault binds the guest.", "method": "r²SCAN, with plane waves and PAW, in a fixed periodic cell of 132 sites, in which the faults lie 23 Å apart and the guest 9.4 Å from its images. The learned potential PET-MAD, which knows no charge, relaxed 15 starts, with the guest or its neighbours pushed off each site. r²SCAN relaxed every atom, from each ideal site, keeping each start's symmetry. The plane waves faded out smoothly about a cutoff of 450 eV, with Gaussian smearing of 0.2 eV, and energies are taken to zero width. It was relaxed on 4×4×1 k-points, and its energy is on 7×7×2. The DFT code's search for lower electronic states ran on each final structure, on the coarser mesh, and included magnetic ones. PBEsol and RPBE repeated the main sites as single points on r²SCAN's structures, at 360 and 360 eV. The structures were scaled by 0.996 for PBEsol and 1.011 for RPBE, which brings the pure host to that functional's own volume. There is no spin–orbit coupling, and no vibration or temperature. Neighbours are listed out to 3.22 Å, or to 1.22 times the nearest one's distance if that is more.", "known_errors": "No segregation energy has been checked directly. The changes that they imply in an intrinsic fault's energy missed their check against four measured alloys of Cu and Ag, with 5 to 10% of solute: all fell, as measured, but the median error was 75% (8 mJ/m²), and the three of Cu fell too far. Wider or longer cells, or denser k-meshes, moved the energies of ten substitutional solutes in nonmagnetic elemental metals by 0.005 eV (5%) on average, and at most by 0.02. Larger cells weren't tried in compounds. A search with three times the starts and no symmetry changed one of 13 cases drawn at random, none of them an interstitial, by over 0.01 eV. That was Ni in TiN, by 0.06, which can leave its site in several directions. A metal's expansion is an estimate, corrected by the finer mesh's stress and a guessed stiffness, and can differ by 0.05 Å from its relaxed structure's.", "doubts": ["Some of these results are doubtful; see the notes after them."], "segregation_energy_on_the_site_nearest_the_fault's_middle_eV": {"r2SCAN": -0.54, "PBEsol": -0.51, "RPBE": -0.509}, "agreement": "The methods agree on the sign. They span 0.031, or 6% of their mean size.", "sites": [{"height_ang": 0.0, "segregation_energy_eV": {"r2SCAN": -0.54, "PBEsol": -0.51, "RPBE": -0.509}, "r2SCAN": {"without_the_guest": {"stacking": "cubic", "neighbours_ang": "6 Ru at 2.673, 6 Ru at 2.704", "bader_charge_e": -0.01}, "neighbours_ang": "6 Ru at 2.735, 4 Ru at 2.797, 2 Ru at 2.802", "move_off_the_site_ang": 0.0, "bader_charge_e": 0.25, "segregation_on_the_coarser_mesh_eV": -0.541}}, {"height_ang": -2.17, "segregation_energy_eV": {"r2SCAN": -0.357, "PBEsol": -0.334, "RPBE": -0.332}, "r2SCAN": {"without_the_guest": {"stacking": "hexagonal", "neighbours_ang": "3 Ru at 2.622, 3 Ru at 2.673, 6 Ru at 2.704", "bader_charge_e": 0.0}, "neighbours_ang": "6 Ru at 2.744, 6 Ru at 2.755", "move_off_the_site_ang": 0.07, "bader_charge_e": 0.26, "segregation_on_the_coarser_mesh_eV": -0.359}}, {"height_ang": -4.28, "segregation_energy_eV": {"r2SCAN": 0.145}, "r2SCAN": {"without_the_guest": {"stacking": "hexagonal", "neighbours_ang": "3 Ru at 2.622, 3 Ru at 2.643, 6 Ru at 2.704", "bader_charge_e": 0.01}, "neighbours_ang": "6 Ru at 2.711, 6 Ru at 2.753", "move_off_the_site_ang": 0.02, "bader_charge_e": 0.26, "segregation_on_the_coarser_mesh_eV": 0.122}}, {"height_ang": -8.55, "segregation_energy_eV": {"r2SCAN": -0.095}, "r2SCAN": {"without_the_guest": {"stacking": "hexagonal", "neighbours_ang": "3 Ru at 2.641, 3 Ru at 2.649, 6 Ru at 2.704", "bader_charge_e": 0.0}, "neighbours_ang": "4 Ru at 2.720, 2 Ru at 2.724, 6 Ru at 2.757", "move_off_the_site_ang": 0.01, "bader_charge_e": 0.26, "segregation_on_the_coarser_mesh_eV": -0.115}}, {"height_ang": -10.68, "role": "the reference", "stands_at_eV": 0.0, "r2SCAN": {"without_the_guest": {"stacking": "hexagonal", "neighbours_ang": "6 Ru at 2.640, 6 Ru at 2.704", "bader_charge_e": 0.0}, "neighbours_ang": "1 Ru at 2.713, 5 Ru at 2.719, 6 Ru at 2.755", "move_off_the_site_ang": 0.0, "bader_charge_e": 0.26}}], "change_in_the_fault's_energy_for_each_percent_of_those_sites_mJ_per_m2": {"about": "It's an estimate for dilute guests spread at random, with no segregation. One part sums the energies on the 5 atomic planes of Ru nearest the fault, and is uncertain by about 12.0, from the reference alone. The other is from the fault's own stress, as each per cent changes the lattice by +0.121%, taken as alike along all axes.", "r2SCAN": -22.7, "its_parts": {"from_the_sites": -24.4, "from_the_lattice": 1.7}}, "relaxation_volume_at_the_reference_from_the_cell's_pressure_r2SCAN_ang3": 4.9, "clean_fault_r2SCAN": {"energy_mJ_per_m2": 353, "expansion_along_the_normal_ang": 0.04, "volume_for_each_site_ang3": 13.52}, "perfect_crystal_r2SCAN": {"space_group": "P6_3/mmc (194)", "unstrained_cell_to_which_the_indices_refer": {"a_ang": 2.704, "b_ang": 2.704, "c_ang": 4.263, "alpha": 90.0, "beta": 90.0, "gamma": 120.0}, "bulk_modulus_at_fixed_shape_and_sites_GPa": 338}, "structures_r2SCAN": {"about": "The atoms are those nearest the guest, in Å from it, with z along the fault's normal.", "cell_ang": [[8.113, -4.684, 0.0], [0.0, 9.368, 0.0], [-1.352, 0.781, 23.483]], "at_a_height_of_0.0_ang": ["Cd 0.000 0.000 0.000", "Ru 0.005 1.582 -2.230", "Ru 1.368 0.795 2.230", "Ru -1.368 -0.795 -2.230", "Ru -0.005 -1.582 2.230", "Ru -1.374 0.793 2.229", "Ru 1.374 -0.793 -2.229", "Ru 2.797 0.002 0.002", "Ru 1.397 -2.423 0.002", "Ru -2.797 -0.002 -0.002", "Ru -1.397 2.423 -0.002", "Ru 1.401 2.426 0.000", "Ru -1.401 -2.426 0.000", "Ru 2.691 -1.553 2.166", "Ru -2.691 1.553 -2.166", "Ru -0.003 3.114 2.166", "Ru 2.699 1.555 -2.166", "Ru -2.699 -1.555 2.166", "Ru 0.003 -3.114 -2.166", "Ru 0.006 -0.004 -4.290", "Ru -0.006 0.004 4.290", "Ru 1.346 -3.900 2.182", "Ru -1.346 3.900 -2.182", "Ru 2.709 -3.124 -2.180", "Ru 4.060 -0.784 -2.180", "Ru -4.060 0.784 2.180", "Ru -2.709 3.124 2.180", "Ru -4.056 -2.342 0.000", "Ru 0.000 4.684 0.000", "Ru -4.056 2.342 0.000"], "at_the_reference": ["Cd 0.000 0.000 0.000", "Ru -1.372 0.792 2.203", "Ru 1.372 0.799 -2.206", "Ru -0.006 -1.588 -2.206", "Ru 1.384 0.793 2.203", "Ru 0.005 -1.595 2.203", "Ru -1.380 0.797 -2.206", "Ru 2.754 0.000 -0.002", "Ru 1.377 -2.385 -0.002", "Ru -2.755 -0.001 -0.005", "Ru -1.376 2.387 -0.005", "Ru 1.376 2.387 -0.002", "Ru -1.379 -2.386 -0.002", "Ru 2.693 -1.555 -2.130", "Ru -2.693 -1.562 2.125", "Ru 0.006 3.113 2.125", "Ru -2.702 -1.556 -2.131", "Ru -0.003 3.118 -2.131", "Ru 2.705 -1.562 2.126", "Ru -0.009 0.005 -4.263", "Ru 0.005 -0.003 4.266", "Ru -4.053 0.781 2.138", "Ru -2.703 3.120 2.138", "Ru 4.055 0.786 -2.143", "Ru 1.347 -3.905 -2.143", "Ru 1.357 -3.911 2.139", "Ru -2.714 3.128 -2.143", "Ru 4.055 2.341 -0.003", "Ru 0.000 -4.682 -0.003", "Ru -4.055 2.341 -0.002"]}, "notes_on_the_results": {"doubts": ["The two farthest sites differ by 0.095 eV, or 18% of the largest energy near the fault, so the reference is that uncertain."]}, "run_times": ["r²SCAN relaxation of the perfect crystal, in the DFT code (2 atoms): 19 s on 8 vCPUs (AMD EPYC).", "r²SCAN relaxation of a fault, with single points of it and of the perfect crystal, in the DFT code (11 atoms): 214 s on 16 vCPUs (AMD EPYC).", "a search of a guest's sites and forms on the learned potential PET-MAD (132 atoms): 51 s on 16 vCPUs (Intel Xeon).", "r²SCAN runs of the wide cell without a guest, in the DFT code, 2 runs (132 atoms): 171 to 324 s each on 16 vCPUs (AMD EPYC).", "r²SCAN relaxation and single point of a guest at one site, in the DFT code, 5 runs (132 atoms): 1,202 to 4,018 s each on 16 vCPUs (AMD EPYC, Intel Xeon).", "PBEsol search for the perfect crystal's volume, in the DFT code (2 atoms): 7 s on 8 vCPUs (AMD EPYC).", "PBEsol single points on r²SCAN's structures, in the DFT code, 3 runs (132 atoms): 583 to 765 s each on 16 vCPUs (AMD EPYC).", "RPBE search for the perfect crystal's volume, in the DFT code (2 atoms): 9 s on 8 vCPUs (AMD EPYC).", "RPBE single points on r²SCAN's structures, in the DFT code, 3 runs (132 atoms): 510 to 619 s each on 16 vCPUs (AMD EPYC, Intel Xeon)."]}